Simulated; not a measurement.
{"formula": "Y8CuAl2", "space_group": "C2/m", "property": "orbital make-up of the electronic states", "method": {"name": "r²SCAN, with Löwdin's projections of the states", "program": "our DFT code", "known_error": "In our tests on 61 crystals, our DFT code and VASP agreed within 0.05 eV on a centre and 1 point on a share nine times in ten, but another choice of orbitals often changes a share by 10 to 60% of itself, and typically moves a centre by 0.1 eV, or by 0.3 for an early metal's d and 0.7 for a metal's p."}, "notes": ["Our DFT code projects the states on free atoms' orbitals, made orthogonal by Löwdin's method, and our own script averages over energy, so counts and shares are approximate.", "A shell's centre is the mean energy of the middle 80% of its filled states, over all its element's atoms, and its marks are the means around their 10% and 90% points. Its count includes its share of the bonds, so a formally empty shell has one too.", "Energies are from the Fermi level, and states are counted down to −12 eV, or −17 for Y 4d and Al 3p. A shell may have gaps between its marks, so its centre is a mean and needn't be a level. Weight in a distant band can pull a mark far out, and the centre too.", "Densities of states are of both spins, and are converged to about 5%, except beside narrow peaks and in dips. Those at the Fermi level are averaged over about 0.1 eV, so beside a steep edge they take in its tail.", "The rest of the states lies in shells that aren't named, such as most elements' outer s, or in no orbital, as between the atoms. Most metals' empty p shells aren't projected on, so their neighbours' counts and shares take in part of that weight.", "The d shell of Y is wide enough to take in part of the neighbours' states, so its weight in the filled states and at the Fermi level can be too high."], "caution": "The crystal's structure or ground state is in some doubt; see the notes after the results.", "values": {"filled_shells": {"Y 4d": {"electrons_per_atom": 2.1, "centre_eV": -1.21, "lower_mark_eV": -3.4, "upper_mark_eV": -0.2}, "Cu 3d": {"electrons_per_atom": 9.7, "centre_eV": -3.18, "lower_mark_eV": -3.3, "upper_mark_eV": -2.9}, "Al 3p": {"electrons_per_atom": 2.5, "centre_eV": -1.64, "lower_mark_eV": -2.9, "upper_mark_eV": -0.5}}, "states_at_the_fermi_level_per_eV_per_atom": 0.86, "mean_states_per_eV_per_atom_in_ranges_from_the_fermi_level": {"−1.5 to 0 eV": 0.95, "−0.3 to 0 eV": 1.01, "0 to 0.3 eV": 0.86, "0 to 1.5 eV": 1.05}, "shares_at_the_fermi_level_percent": {"Y 4d": 78, "Al 3p": 7, "Cu 3d": 1, "the rest": 13}, "states_at_the_fermi_level_per_eV_per_atom_of_its_element": {"Y 4d": 0.93, "Cu 3d": 0.14, "Al 3p": 0.32}}, "structure": {"cell": {"a": 18.598, "b": 5.039, "c": 6.688, "beta": 104.88}, "sites": [["Y", "4i", 0.0921, 0, 0.4564], ["Y", "4i", 0.1526, 0, 0.9729], ["Y", "4i", 0.2905, 0, 0.6943], ["Y", "4i", 0.4786, 0, 0.2172], ["Cu", "2a", 0, 0, 0], ["Al", "4i", 0.315, 0, 0.2557]], "relaxed_in": "r²SCAN", "starting_structure": "a calculated one from the Alexandria database"}, "ground_state": {"method": "r²SCAN", "program": "our DFT code", "energy_above_hull_meV_per_atom": 54, "magnetic_order": "ferromagnetic", "kind_of_order_is_decided_in_this_method": false}, "notes_on_the_results": {"notes": ["Within 1.5 eV of the Fermi level the density of states, per eV and atom and averaged over about 0.1 eV, is highest (1.21) at +1.05 eV. Within 1.5 eV of the Fermi level it is lowest (0.81) at the lower end of that range.", "The remaining notes are on the crystal's structure and ground state.", "The magnetic order is undecided, since the lowest states are too close to rank with confidence. DFT often gives a metal weak moments that the real one lacks, so this one's may not be real."]}, "run_times": {"this_property": ["Our DFT code, r²SCAN single point with density of states (11 atoms, 384 k-points, 1,960-point k-mesh for the density of states, spin-polarised): 3.0 min on 16 vCPUs (AMD EPYC)."]}}